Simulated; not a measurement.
{"formula": "CaLaSn6", "space_group": "P4/mmm", "property": "relaxed structure and formation energy", "method": {"name": "r²SCAN", "program": "dft", "known_error": "On alloys and other crystals with few anions or none in our tests, it missed measured formation enthalpies by 0.05 eV per atom and volumes by 1.5% on average. Its competing phases and elements may have used any of our builds. Put on one zero, their energies agreed within 0.13 meV per atom in nine of ten, but about one magnetic run in fifty ended in another state."}, "notes": ["A learned potential took the relaxation's first steps, and DFT finished it. No distortion of lower symmetry was looked for, except any that an order of spins or orbitals brings, so the crystal may be unstable against one.", "The values with spin–orbit coupling rest on a further run, with no atom moved. All the others leave it out.", "The hull is built from a list of measured and predicted phases of these elements, in the same method. Most of those were relaxed by a learned potential and then loosely by DFT, which in a few left the potential's cell as it was.", "The states at the Fermi level are averaged over about 0.1 eV.", "A label such as Sn1 counts that element's sites, in the structure's order.", "The formation energy is relative to fcc Ca, double hcp La and grey Sn.", "Our list of phases has no other structure of this formula, so none was compared.", "r²SCAN puts grey tin, the reference for Sn, about 0.1 eV per atom too far below white tin, the metal (against the real difference in Mehl et al., arXiv:2010.07168). So a metal's formation energy can be about 0.1 eV too high for each Sn atom, as our fit to measured intermetallics also finds, with a wide scatter. That changes its energy above the hull only where elemental Sn is a competing phase."], "values": {"formation_energy_eV_per_atom": -0.458, "energy_above_hull_meV_per_atom": 28, "cohesive_energy_eV_per_atom": 3.66, "band_gap_eV": 0.0, "states_at_fermi_level_per_eV_per_atom": 0.44, "unenhanced_sommerfeld_coefficient_mJ_per_K2_per_mol_of_atoms": 1.04, "density_g_per_cm3": 6.82, "volume_Å3_per_atom": 27.13, "magnetic_order": "none", "formation_energy_with_spin_orbit_eV_per_atom": -0.458, "band_gap_with_spin_orbit_eV": 0.0, "states_at_fermi_level_with_spin_orbit_per_eV_per_atom": 0.47, "dimensions_of_bonding": 3, "is_polar": false, "nearest_neighbours_Å": {"Ca–Sn": 3.34, "Sn–Sn": 3.34, "La–Sn": 3.37}, "neighbours": {"Ca": "12 Sn (8 at 3.34 and 4 at 3.37 Å) [cuboctahedron]", "La": "12 Sn (4 at 3.37 and 8 at 3.41 Å) [cuboctahedron]", "Sn1": "8 Sn at 3.34 Å and 4 Ca at 3.37 Å", "Sn2": "4 La at 3.37 Å and 8 Sn at 3.41 Å [cuboctahedron]", "Sn3": "2 Ca at 3.34 Å, 8 Sn (2 at 3.34, 4 at 3.37 and 2 at 3.41 Å) and 2 La at 3.41 Å [cuboctahedron]"}, "lowest_mixture_of_other_formulas": [{"formula": "La2Sn5", "space_group": "Cmmm", "share_of_atoms": 0.438, "formation_energy_eV_per_atom": -0.641, "structure_is_from": "the Materials Project"}, {"formula": "CaSn2", "space_group": "R-3m", "share_of_atoms": 0.375, "formation_energy_eV_per_atom": -0.548, "structure_is_by_analogy": true}, {"formula": "Sn", "share_of_atoms": 0.188}], "energy_above_that_mixture_meV_per_atom": 28}, "structure": {"cell": {"a": 4.76, "c": 9.58}, "sites": [["Ca", "1a", 0, 0, 0], ["La", "1b", 0, 0, 0.5], ["Sn", "1c", 0.5, 0.5, 0], ["Sn", "1d", 0.5, 0.5, 0.5], ["Sn", "4i", 0, 0.5, 0.2446]], "relaxed_in": "r²SCAN", "before_relaxation": {"source": "a calculated one from the Alexandria database", "space_group": "P4/mmm", "cell": {"a": 4.767, "c": 9.658}, "sites": [["Ca", "1a", 0, 0, 0], ["La", "1b", 0, 0, 0.5], ["Sn", "1c", 0.5, 0.5, 0], ["Sn", "1d", 0.5, 0.5, 0.5], ["Sn", "4i", 0, 0.5, 0.2454]]}}, "notes_on_the_results": {"notes": ["The relaxed crystal is itself among the listed phases, one from Alexandria.", "No moments survive from a start with parallel spins."]}, "run_times": {"relaxation_and_ground_state": ["The learned potential PET-MAD, first guess at the structure, which DFT may not use (8 atoms): 17 s on 4 vCPUs (AMD EPYC).", "r²SCAN single point, 4 runs (8 atoms): from 6 s (144 k-points, light settings) to 15 s (432 k-points) on 4 vCPUs (AMD EPYC), summing to 39 s.", "r²SCAN relaxation (8 atoms, 192 k-points, 4 steps): 18 s on 4 vCPUs (AMD EPYC).", "r²SCAN relaxation (8 atoms, 432 k-points, 5 steps): 13 s on 16 vCPUs (AMD EPYC).", "r²SCAN single point with band energies (8 atoms, 192 k-points, bands at 121 k-points): 14 s on 16 vCPUs (AMD EPYC).", "r²SCAN single point with density of states (8 atoms, 108 k-points, 864-point k-mesh for the density of states): 19 s on 4 vCPUs (AMD EPYC).", "r²SCAN+SOC single point with density of states (8 atoms, 108 k-points, 864-point k-mesh for the density of states): 26 s on 16 vCPUs (AMD EPYC).", "Together these used 20 vCPU-minutes."]}}